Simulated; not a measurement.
{"formula": "Li2GeF6", "space_group": "P321", "property": "spin–orbit splittings at the band edges", "method": {"name": "r²SCAN with spin–orbit coupling", "program": "dft", "known_error": "In our tests on 11 semiconductors with no atom heavier than tellurium, r²SCAN's split-off energies were typically 5% under the measured ones (in Carrier and Wei, arXiv:cond-mat/0403409), while its gaps are usually too narrow, and its spin splittings have had only one test against measurement (Sakano et al., arXiv:1205.3005)."}, "notes": ["The bands, and so the gap, were made self-consistent with spin–orbit coupling, with no atom moved.", "Coordinates of k are in the reciprocal axes of the conventional cell.", "The remaining notes are on the crystal's structure and ground state.", "The gap of a halide in r²SCAN is typically 25 to 35% too narrow, by our tests."], "structure": {"cell": {"a": 8.371, "c": 4.566}, "sites": [["Li", "3e", 0.3664, 0, 0], ["Li", "3f", 0.7012, 0, 0.5], ["Ge", "1a", 0, 0, 0], ["Ge", "2d", "1/3", "2/3", 0.4908], ["F", "6g", 0.0968, 0.2053, 0.2216], ["F", "6g", 0.1288, 0.5788, 0.2676], ["F", "6g", 0.2235, 0.4611, 0.7132]], "relaxed_in": "r²SCAN", "starting_structure": "a measured one from the Crystallography Open Database"}, "values": {"r²SCAN_gap_without_the_coupling_eV": 7.55, "r²SCAN_gap_with_the_coupling_eV": 7.54, "valence_top_at": "near k = (0, 0.25, 0.25)", "conduction_bottom_at": "Γ", "valence_spin_splitting_meV": 13, "conduction_spin_splitting_meV": 0, "conduction_spin_splitting_coefficient_α_eV_Å": "under 0.05"}, "ground_state": {"method": "r²SCAN", "program": "dft", "energy_above_hull_meV_per_atom": 0, "magnetic_order": "none"}, "notes_on_the_results": {"notes": ["Without the coupling, neither edge is a threefold level that lies clear of the other bands, so no split-off energy is given.", "Spins at the valence edge: the band's two branches lie 13 meV apart. The edge is a valley away from the k-points at which time reversal makes them meet, so it has no linear coefficient.", "Spins at the conduction edge: the band's two branches lie within 1 meV of each other. Near Γ they have no splitting that is linear in k, or one with a coefficient under 0.05 eV Å."]}, "run_times": {"this_property": ["r²SCAN+SOC single point with band energies (27 atoms, 36 k-points, with a search for the band edges over many further k-points): 56 s on 16 vCPUs (AMD EPYC)."]}}